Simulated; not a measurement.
{"material": "amorphous Sc₀.₉La₀.₁O₁.₅ on GaN", "family": "amorphous insulators on GaN and silicon carbide", "design": {"channel": "GaN", "host": "Sc", "guest": "La", "share": 0.1, "nitrogen": 0}, "what": "one cell of amorphous Sc₀.₉La₀.₁O₁.₅", "formula": "La4Sc38O63", "method": "Quenched from the melt with the learned potential PET-MAD, which also gave the vibrations, and relaxed with its cell in r²SCAN (our DFT code). The gap with vibrations is from one snapshot, so its difference from the gap at rest is noisy. A gap is at Γ. It passes over one filled level for every 20 anions, and up to as many empty ones that are spread over fewer than ten atoms. Our DFT code is version 0.2.0, and VASP is version 6.6.1, in our patched build r10. PET-MAD gives forces in two ways, as the gradient of its energy and by a quicker direct prediction, which needn't agree with it. This cell was quenched with the gradient, and the glasses in the method's own check against measurements with the direct forces. The optical permittivity is from r²SCAN in VASP.", "check_against_measurements": {"summary": "Barriers for holes were compared with 18 photoemission values from three groups, mostly of simple oxides on GaN. A change of insulator within one group's values was 0.63 eV off, against 1.03 eV for predicting no change, but among the metal oxides alone it was hardly better than predicting no change. Barriers for electrons failed the same check (1.6 eV off, no better than no change), and oxynitrides, the interface's own dipole and the other properties are unchecked.", "properties": {"barrier for holes": {"bar": "missed, with an error in a change of 0.63 eV, where 0.5 was allowed and predicting no change gives 1.03", "least_change_taken_as_resolved": "0.65 eV"}}, "failed": {"barrier for electrons": "an error in a change of 1.63 eV, against a bar of 0.50 and 1.60 for predicting no change"}}, "known_limit": "Against 12 measured cases on GaN and SiC, ten of this method's conduction edges were within about 0.8 eV, as often high as low. MgO's was about 3 eV too low, and that of an oxide of Al and Ti 1.5 eV too high. So a change in the barrier for electrons between insulators was no better than predicting none.", "caveats": ["By our own rule, a cell is partly crystallised if its cations' strongest Bragg peak is over half a perfect crystal's. Glassy ones have 0.15 to 0.4 of it, and some lie between.", "The hybrid's gaps of these glasses can miss those of real films by about 2 eV either way. Silica's is 9.9 eV against a measured 8.9 (Afanas'ev and Stesmans, 2000), and MgO's barriers on GaN are 2.3 eV for holes and 0.1 for electrons, against a measured 1.2 and 2.8 (Supardan and colleagues, 2019)."], "quench_ps": 13.8, "partly_crystallised": false, "density_g_cm3": 4.013, "optical_permittivity_zz": 4.205, "gap_ev": {"r2scan": 3.942, "hse06": 5.154, "dielectric_dependent_pbe0": 5.797, "dielectric_dependent_pbe0_with_vibrations": 5.552}, "cations": {"La": {"anions_around": 7.0, "median_bond_angstrom": 2.486}, "Sc": {"anions_around": 5.816, "median_bond_angstrom": 2.12}}, "largest_force_left_ev_angstrom": 0.023, "structure_from_learned_potential": {"lattice_angstrom": [[11.056, 0.0, 0.0], [0.0, 11.056, 0.0], [0.0, 0.0, 11.056]], "sites_fractional": [["O", 0.7217, 0.5119, 0.3575], ["Sc", 0.0959, 0.2442, 0.7883], ["O", 0.9432, 0.9623, 0.0368], ["O", 0.109, 0.1097, 0.9446], ["O", 0.3427, 0.1845, 0.0347], ["O", 0.4538, 0.2638, 0.6218], ["Sc", 0.5686, 0.3226, 0.0938], ["Sc", 0.7974, 0.0668, 0.1055], ["Sc", 0.8396, 0.3706, 0.9721], ["Sc", 0.0099, 0.2068, 0.334], ["Sc", 0.5937, 0.8559, 0.2155], ["Sc", 0.7952, 0.994, 0.3824], ["Sc", 0.0002, 0.9802, 0.8538], ["O", 0.6239, 0.2013, 0.4337], ["O", 0.5483, 0.2836, 0.9106], ["O", 0.748, 0.4278, 0.8312], ["Sc", 0.8602, 0.4758, 0.2388], ["O", 0.3098, 0.6704, 0.0428], ["O", 0.9111, 0.5253, 0.068], ["Sc", 0.3806, 0.2212, 0.8615], ["O", 0.3699, 0.8371, 0.8024], ["O", 0.2051, 0.6634, 0.2814], ["Sc", 0.329, 0.5453, 0.1814], ["La", 0.0974, 0.5361, 0.9681], ["O", 0.2219, 0.4056, 0.143], ["O", 0.7145, 0.9493, 0.8373], ["O", 0.4996, 0.4991, 0.1081], ["O", 0.798, 0.1847, 0.9642], ["O", 0.6599, 0.4669, 0.6114], ["Sc", 0.2879, 0.2954, 0.2863], ["Sc", 0.0225, 0.9627, 0.5644], ["Sc", 0.3101, 0.6333, 0.4434], ["O", 0.4592, 0.493, 0.7448], ["Sc", 0.2338, 0.7866, 0.9119], ["O", 0.4786, 0.2937, 0.2475], ["O", 0.0571, 0.7473, 0.9704], ["O", 0.4116, 0.9719, 0.2291], ["O", 0.6783, 0.198, 0.7066], ["Sc", 0.5179, 0.8257, 0.4837], ["O", 0.7415, 0.0161, 0.5692], ["Sc", 0.8481, 0.1796, 0.6187], ["O", 0.167, 0.2902, 0.4225], ["Sc", 0.5953, 0.3685, 0.7512], ["Sc", 0.808, 0.6706, 0.4415], ["O", 0.4543, 0.7027, 0.2214], ["Sc", 0.2746, 0.2124, 0.5634], ["O", 0.763, 0.6817, 0.6289], ["La", 0.5452, 0.3936, 0.4534], ["O", 0.4228, 0.9887, 0.561], ["O", 0.7359, 0.3746, 0.1315], ["La", 0.8702, 0.7497, 0.0772], ["O", 0.9352, 0.8758, 0.706], ["O", 0.4789, 0.0527, 0.8619], ["Sc", 0.5428, 0.8664, 0.8402], ["O", 0.145, 0.9095, 0.2684], ["O", 0.9214, 0.3434, 0.6176], ["O", 0.1377, 0.1717, 0.1985], ["O", 0.8982, 0.8523, 0.4415], ["O", 0.2621, 0.1439, 0.744], ["O", 0.2485, 0.3537, 0.8753], ["Sc", 0.1727, 0.2618, 0.0357], ["O", 0.9639, 0.3766, 0.3425], ["O", 0.1478, 0.9002, 0.7812], ["O", 0.3579, 0.1546, 0.3918], ["O", 0.0203, 0.332, 0.9401], ["O", 0.6692, 0.6871, 0.1183], ["Sc", 0.601, 0.5965, 0.2511], ["Sc", 0.2885, 0.9807, 0.4085], ["Sc", 0.5088, 0.6669, 0.0166], ["Sc", 0.7592, 0.8674, 0.6749], ["O", 0.5839, 0.6874, 0.8578], ["O", 0.4742, 0.6412, 0.5243], ["Sc", 0.8383, 0.5005, 0.6812], ["Sc", 0.5699, 0.1076, 0.5742], ["O", 0.2587, 0.9194, 0.0473], ["Sc", 0.0593, 0.4229, 0.5134], ["O", 0.9148, 0.6646, 0.2777], ["Sc", 0.5211, 0.1202, 0.2954], ["O", 0.1257, 0.8142, 0.51], ["O", 0.9408, 0.1039, 0.474], ["O", 0.6473, 0.7424, 0.3662], ["Sc", 0.4251, 0.0196, 0.0483], ["Sc", 0.2831, 0.4796, 0.7251], ["O", 0.3532, 0.8146, 0.4031], ["Sc", 0.0584, 0.7662, 0.3513], ["O", 0.1872, 0.0456, 0.5451], ["O", 0.3613, 0.474, 0.3527], ["O", 0.603, 0.9692, 0.3733], ["O", 0.2039, 0.5546, 0.5643], ["O", 0.217, 0.622, 0.8098], ["O", 0.9511, 0.575, 0.5256], ["Sc", 0.3035, 0.8093, 0.1995], ["O", 0.9686, 0.551, 0.7936], ["O", 0.1699, 0.341, 0.65], ["O", 0.8685, 0.1213, 0.2542], ["Sc", 0.5763, 0.6319, 0.679], ["Sc", 0.1094, 0.0087, 0.1078], ["La", 0.0615, 0.696, 0.6805], ["O", 0.9789, 0.1119, 0.7239], ["O", 0.5786, 0.8254, 0.6565], ["O", 0.5971, 0.1073, 0.1151], ["Sc", 0.6577, 0.1237, 0.8721], ["O", 0.7645, 0.9092, 0.1978], ["O", 0.5175, 0.8577, 0.0307], ["Sc", 0.2981, 0.9709, 0.7045]]}, "structure_after_r2scan": {"lattice_angstrom": [[10.974, -0.068, -0.014], [-0.068, 11.138, -0.143], [-0.014, -0.143, 11.079]], "sites_fractional": [["O", 0.7196, 0.5162, 0.3569], ["Sc", 0.099, 0.2446, 0.7893], ["O", 0.9423, 0.961, 0.0346], ["O", 0.11, 0.1091, 0.9462], ["O", 0.3439, 0.1866, 0.04], ["O", 0.4563, 0.2648, 0.6185], ["Sc", 0.5644, 0.3243, 0.0945], ["Sc", 0.7956, 0.0642, 0.1036], ["Sc", 0.838, 0.3689, 0.972], ["Sc", 0.0098, 0.2069, 0.335], ["Sc", 0.5903, 0.8564, 0.217], ["Sc", 0.7964, 0.9932, 0.38], ["Sc", 0.9983, 0.984, 0.8531], ["O", 0.6296, 0.203, 0.4323], ["O", 0.5484, 0.2849, 0.9095], ["O", 0.7514, 0.4237, 0.8279], ["Sc", 0.8609, 0.4762, 0.2395], ["O", 0.3074, 0.6709, 0.0443], ["O", 0.9101, 0.5244, 0.0677], ["Sc", 0.3791, 0.2194, 0.8678], ["O", 0.3689, 0.8374, 0.7992], ["O", 0.2056, 0.6637, 0.2819], ["Sc", 0.3259, 0.5458, 0.1824], ["La", 0.0984, 0.535, 0.9656], ["O", 0.2195, 0.4043, 0.1475], ["O", 0.7144, 0.9529, 0.8373], ["O", 0.4967, 0.4992, 0.1085], ["O", 0.797, 0.1837, 0.9664], ["O", 0.6598, 0.4676, 0.6131], ["Sc", 0.2886, 0.2958, 0.287], ["Sc", 0.0212, 0.9619, 0.5615], ["Sc", 0.3098, 0.6343, 0.4449], ["O", 0.46, 0.4938, 0.7445], ["Sc", 0.234, 0.7871, 0.9113], ["O", 0.4796, 0.2936, 0.2499], ["O", 0.0562, 0.7442, 0.9696], ["O", 0.4118, 0.9711, 0.2301], ["O", 0.6774, 0.1964, 0.706], ["Sc", 0.5193, 0.8263, 0.486], ["O", 0.7412, 0.0142, 0.5683], ["Sc", 0.8478, 0.179, 0.6173], ["O", 0.1687, 0.2899, 0.4241], ["Sc", 0.5936, 0.3674, 0.7495], ["Sc", 0.8082, 0.6717, 0.4421], ["O", 0.4547, 0.7057, 0.22], ["Sc", 0.2756, 0.2109, 0.5638], ["O", 0.764, 0.6833, 0.6288], ["La", 0.5487, 0.394, 0.451], ["O", 0.4237, 0.9895, 0.5631], ["O", 0.7332, 0.376, 0.1315], ["La", 0.8703, 0.7464, 0.0785], ["O", 0.9365, 0.8776, 0.7029], ["O", 0.4758, 0.0516, 0.8655], ["Sc", 0.5424, 0.866, 0.8426], ["O", 0.1456, 0.9084, 0.2689], ["O", 0.9185, 0.3425, 0.6095], ["O", 0.1382, 0.1714, 0.1998], ["O", 0.9005, 0.8544, 0.4383], ["O", 0.2631, 0.145, 0.7436], ["O", 0.2486, 0.3525, 0.8784], ["Sc", 0.1695, 0.2617, 0.0388], ["O", 0.9654, 0.3765, 0.34], ["O", 0.1476, 0.9017, 0.7861], ["O", 0.3602, 0.1547, 0.3925], ["O", 0.0192, 0.3297, 0.9417], ["O", 0.668, 0.6857, 0.1179], ["Sc", 0.5987, 0.5997, 0.2515], ["Sc", 0.2924, 0.9801, 0.4076], ["Sc", 0.5081, 0.6652, 0.0157], ["Sc", 0.7582, 0.8704, 0.6752], ["O", 0.5843, 0.6893, 0.858], ["O", 0.4757, 0.6425, 0.5235], ["Sc", 0.839, 0.4977, 0.6773], ["Sc", 0.5704, 0.1095, 0.5695], ["O", 0.2577, 0.9193, 0.0484], ["Sc", 0.06, 0.423, 0.5128], ["O", 0.9146, 0.6631, 0.2785], ["Sc", 0.5237, 0.122, 0.2944], ["O", 0.1269, 0.8114, 0.5116], ["O", 0.9407, 0.1027, 0.4725], ["O", 0.6483, 0.7458, 0.3672], ["Sc", 0.4241, 0.0199, 0.0502], ["Sc", 0.283, 0.4792, 0.7249], ["O", 0.3555, 0.8144, 0.4034], ["Sc", 0.0601, 0.7656, 0.3513], ["O", 0.1877, 0.0443, 0.5431], ["O", 0.3638, 0.4778, 0.3507], ["O", 0.6009, 0.9717, 0.3746], ["O", 0.2049, 0.5523, 0.565], ["O", 0.2196, 0.6225, 0.8103], ["O", 0.9502, 0.5738, 0.5244], ["Sc", 0.3022, 0.8085, 0.1972], ["O", 0.9737, 0.5453, 0.7887], ["O", 0.1688, 0.3395, 0.6513], ["O", 0.8695, 0.1193, 0.2524], ["Sc", 0.577, 0.6324, 0.6783], ["Sc", 0.1086, 0.0082, 0.1089], ["La", 0.0617, 0.6966, 0.6819], ["O", 0.9782, 0.1141, 0.7239], ["O", 0.578, 0.8249, 0.6592], ["O", 0.5956, 0.1065, 0.1156], ["Sc", 0.6561, 0.1257, 0.8707], ["O", 0.7625, 0.9098, 0.1974], ["O", 0.5146, 0.8564, 0.0317], ["Sc", 0.2981, 0.9709, 0.706]]}, "run_times": ["r²SCAN and HSE06 on the channel's crystal in our DFT code (4 atoms): 11 s on 16 vCPUs (Intel Xeon).", "melt and quench of the insulator on the channel with PET-MAD, 10 runs (287 atoms): 1,074 to 1,671 s each on 16 vCPUs (AMD EPYC, Intel Xeon).", "r²SCAN relaxation of the stack in our DFT code, 10 runs (377 atoms): 368 to 923 s each on 16 vCPUs (Intel Xeon).", "melt, quench and vibrations of the glass with PET-MAD, on its energy's gradient, 6 runs (105 atoms): 2,249 to 2,379 s each on 4 vCPUs (Intel Xeon).", "r²SCAN relaxation of the glass in our DFT code, 6 runs (105 atoms): 105 to 417 s each on 16 vCPUs (AMD EPYC, Intel Xeon).", "levels of the glass in our DFT code, once with HSE06 and twice with dielectric-dependent PBE0, 6 runs (105 atoms): 243 to 606 s each on 16 vCPUs (AMD EPYC, Intel Xeon)."]}